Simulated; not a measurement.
{"formula": "Cs4Mn3SnBr12", "space_group": "Im-3m", "property": "relaxed structure and formation energy", "method": {"name": "r²SCAN+U+rVV10 (U = 1.7 eV on Mn)", "program": "dft", "known_error": "On oxides and halides with a U in our tests, it missed measured formation enthalpies by 0.03 eV per atom and volumes by 2% on average. Its competing phases and elements may have used any of our builds. Put on one zero, their energies agreed within 0.13 meV per atom in nine of ten, but about one magnetic run in fifty ended in another state."}, "notes": ["A learned potential took the relaxation's first steps, and DFT finished it. No distortion of lower symmetry was looked for, except any that an order of spins or orbitals brings, so the crystal may be unstable against one.", "The values with spin–orbit coupling rest on a further run, with no atom moved and the spins started along c. All the others leave it out.", "The hull is built from a list of measured and predicted phases of these elements, in the same method. Most of those were relaxed by a learned potential and then loosely by DFT, which in a few left the potential's cell as it was.", "The energies of the metals with a U, and of O₂, F₂ and Cl₂, each have a shift that is fitted to measured formation enthalpies.", "A label such as Br1 counts that element's sites, in the structure's order.", "The formation energy is relative to bcc Cs, Mn's fitted energy, grey Sn and solid Br₂.", "Our list of phases has no other structure of this formula, so none was compared.", "In our tests on five chlorides and bromides, the gap in r²SCAN with a U was up to 1.5 eV too narrow.", "r²SCAN+U+rVV10 can choose the wrong magnetic order, or give one to a crystal that really has none."], "values": {"formation_energy_eV_per_atom": -1.547, "energy_above_hull_meV_per_atom": 24, "band_gap_eV": 2.68, "density_g_per_cm3": 4.48, "volume_Å3_per_atom": 32.84, "magnetic_order": "antiferromagnetic", "kind_of_order_is_decided_in_this_method": true, "net_moment_μB_per_formula_unit": 0.0, "formation_energy_with_spin_orbit_eV_per_atom": -1.542, "band_gap_with_spin_orbit_eV": 2.65, "dimensions_of_bonding": 3, "is_polar": false, "nearest_neighbours_Å": {"Mn–Br": 2.61, "Sn–Br": 2.87, "Cs–Br": 3.87}, "neighbours": {"Cs": "12 Br at 3.87 Å [CsBr₁₂ cuboctahedron]", "Mn": "6 Br (2 at 2.61 and 4 at 2.74 Å) [MnBr₆ octahedron]", "Sn": "6 Br at 2.87 Å [SnBr₆ octahedron]", "Br1": "2 Mn at 2.74 Å (180° apart) and 4 Cs at 3.87 Å", "Br2": "1 Mn at 2.61 Å, 1 Sn at 2.87 Å (Mn–Br–Sn 180°) and 4 Cs at 3.87 Å"}, "lowest_mixture_of_other_formulas": [{"formula": "CsMnBr3", "space_group": "P6_3/mmc", "share_of_atoms": 0.75, "formation_energy_eV_per_atom": -1.643, "structure_is_from": "the Materials Project"}, {"formula": "CsSn2Br5", "space_group": "I4/mcm", "share_of_atoms": 0.171, "formation_energy_eV_per_atom": -1.18, "structure_is_from": "the Materials Project"}, {"formula": "Cs4SnBr6", "space_group": "R-3c", "share_of_atoms": 0.079, "formation_energy_eV_per_atom": -1.741, "structure_is_by_analogy": true}], "energy_above_that_mixture_meV_per_atom": 24}, "structure": {"cell": {"a": 10.952}, "sites": [["Cs", "8c", 0.25, 0.25, 0.25], ["Mn", "6b", 0, 0.5, 0.5], ["Sn", "2a", 0, 0, 0], ["Br", "12d", 0.25, 0, 0.5], ["Br", "12e", 0.262, 0, 0]], "relaxed_in": "r²SCAN+U+rVV10 (U = 1.7 eV on Mn)", "before_relaxation": {"source": "a calculated one from the Alexandria database", "space_group": "Im-3m", "cell": {"a": 11.108}, "sites": [["Cs", "8c", 0.25, 0.25, 0.25], ["Mn", "6b", 0, 0.5, 0.5], ["Sn", "2a", 0, 0, 0], ["Br", "12d", 0.25, 0, 0.5], ["Br", "12e", 0.2639, 0, 0]]}}, "notes_on_the_results": {"notes": ["Through its 6 Br, Mn shares corners with 4 Mn (Mn–Br–Mn 180°) and 2 Sn. Through its 6 Br, Sn shares corners with 6 Mn. That count leaves out Cs.", "Occupations of the d shells' natural orbitals, out of 1 for each spin, with U = 1.7 eV on Mn: Mn, majority 1.00 × 3, 0.99 × 2 and minority 0.11, 0.09, 0.03 × 2, 0.02.", "Whether the band gap is direct is left open, since the calculated cell, of 40 atoms, is nearly 8 copies of a smaller one, whose bands it folds together."]}, "run_times": {"relaxation_and_ground_state": ["The learned potential PET-OMat, first guess at the structure, which DFT may not use (20 atoms): 13 s on 4 vCPUs (AMD EPYC).", "r²SCAN+U+rVV10 single point, 4 runs (20 atoms, spin-polarised): from 28 s (3×3×3 k-mesh, light settings) to 38 s (3×3×3 k-mesh) on 4 vCPUs (Intel Xeon), summing to 2.1 min.", "r²SCAN+U+rVV10 single point, 3 runs (spin-polarised): from 13 s (20 atoms, 4×4×4 k-mesh) to 21 s (40 atoms, 32 k-points) on 16 vCPUs (Intel Xeon), summing to 53 s.", "r²SCAN+U+rVV10 relaxation (20 atoms, 3×3×3 k-mesh, spin-polarised, 5 steps): 7 s on 16 vCPUs (AMD EPYC).", "r²SCAN+U+rVV10 single point with band energies, 4 runs (40 atoms, spin-polarised): from 13 s (2×2×2 k-mesh, bands at 7 k-points) to 84 s (32 k-points, bands at 16 k-points) on 16 vCPUs, summing to 2.5 min.", "r²SCAN+U+rVV10+SOC single point with band energies (40 atoms, 2×2×2 k-mesh, bands at 7 k-points): 1.8 min on 16 vCPUs (Intel Xeon).", "Together these used 96 vCPU-minutes."]}}